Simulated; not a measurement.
{"formula": "BiScO3", "space_group": "C2/m", "property": "elastic stiffness", "method": {"name": "r²SCAN, from the stresses under small strains with the atoms relaxed, at 0 K", "program": "dft", "known_error": "In our tests of r²SCAN on semiconductors and insulators without moments, the bulk modulus was typically 6% from the measured one (167 crystals), and the shear modulus 4%, mostly too high (57)."}, "notes": ["The values leave out spin–orbit coupling.", "The remaining notes are on the crystal's structure and ground state.", "With spin–orbit coupling a gap in r²SCAN is usually too narrow, so it needn't be nearer the real one than the gap without."], "caution": "Some of these results are doubtful; see the notes after them.", "structure": {"cell": {"a": 11.039, "b": 3.971, "c": 6.573, "beta": 97.07}, "sites": [["Bi", "4i", 0.124, 0, 0.3504], ["Sc", "4i", 0.3658, 0, 0.0815], ["O", "4i", 0.1651, 0, 0.0093], ["O", "4i", 0.3167, 0, 0.3782], ["O", "4i", 0.4475, 0, 0.8021]], "relaxed_in": "r²SCAN", "starting_structure": "a calculated one from the Alexandria database"}, "values": {"bulk_modulus_GPa": null, "shear_modulus_GPa": null, "young_modulus_GPa": null, "poisson_ratio": null, "elastically_stable": null, "elastic_constants_GPa": null, "density_g_per_cm3": 7.01}, "ground_state": {"method": "r²SCAN", "program": "dft", "energy_above_hull_meV_per_atom": 38, "magnetic_order": "none"}, "notes_on_the_results": {"notes": ["A strain of about 1% moves atoms by up to 0.21 Å, and that cell ends about 4 meV per atom below the relaxed crystal. So the crystal is unstable, or only a small barrier keeps it from a lower structure, and there are no reliable elastic constants. Atoms of the site O2, counting that element's sites in the structure's order, move furthest, one of them roughly along b, under the strain ε₂ = +1%, ε₄ = −1.5% (x along a and y in the plane of a and b).", "A linear fit to the stresses all the same gives, in GPa, C₁₁ = 165, C₁₂ = 80.8, C₁₃ = 65.1, C₂₂ = 157, C₂₃ = 58.4, C₃₃ = 132, C₄₄ = −44.3, C₅₅ = 60.4, C₆₆ = 34.5, C₁₅ = −32.1, C₂₅ = 22.9, C₃₅ = 17.8, C₄₆ = 62.4 (atoms relaxed under strains of about 1%, x along a and y in the plane of a and b). By those the crystal would be mechanically unstable, but such a fit can't show that it is. These numbers may be far off, and don't count as results.", "That fit includes the lower structure's stress, so its numbers aren't this crystal's.", "The remaining notes are on the crystal's structure and ground state.", "Another structure of this formula, one from the Materials Project in space group C2/c, lies 13 meV per atom below the crystal.", "Without spin–orbit coupling, a wide gap in r²SCAN of an oxide of Bi is typically within about 10% of the measured edge of absorption."]}, "run_times": {"this_property": ["r²SCAN relaxation in a fixed cell for the elastic constants, 8 runs (10 atoms, 162 k-points): from 10 s (5 steps) to 26 s (9 steps) on 16 vCPUs (AMD EPYC), summing to 2.2 min."]}}